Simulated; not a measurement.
{"formula": "Lu6NpO12", "space_group": "R-3", "property": "band gap", "method": {"name": "HSE06, without phonons or spin–orbit coupling", "program": "dft", "known_error": "We have no test on such magnets, and in our tests on four magnetic dioxides of actinides HSE06 missed the measured gap by 0.3 eV on average."}, "notes": ["The least direct gap is taken within one spin.", "HSE06's band edges were sought on its k-mesh, at points where the ground state's bands lie at or near their edges, and where its own levels pointed to a narrower gap. So a place that symmetry doesn't fix is usually taken from those bands, and is only rough.", "Spin–orbit coupling, which is left out, splits a partly filled f shell, and may change this gap markedly.", "Coordinates of k are in the reciprocal axes of the conventional cell.", "The remaining notes are on the crystal's structure and ground state.", "A partly filled 5f shell has several states in r²SCAN, and a calculation can end in one that is up to 0.1 eV per atom above the lowest, with another gap and another ranking of the magnetic orders.", "The ground state's moments on neptunium are the spins alone, without the orbital moments that spin–orbit coupling brings. The real moments on neptunium, and their order, may be quite different, or they may vanish.", "r²SCAN puts the filled 5f levels of neptunium too high and the empty ones too low, so the real gap may be much wider than r²SCAN's, as it was by 1.5 to 2 eV in our tests of three dioxides.", "r²SCAN can choose the wrong magnetic order, or give one to a crystal that really has none."], "caution": "The crystal's structure or ground state is in some doubt; see the notes after the results.", "structure": {"cell": {"a": 9.752, "c": 9.177}, "sites": [["Lu", "18f", 0.0358, 0.2503, 0.6401], ["Np", "3a", 0, 0, 0], ["O", "18f", 0.0286, 0.2186, 0.3963], ["O", "18f", 0.0328, 0.1958, 0.8841]], "relaxed_in": "r²SCAN", "starting_structure": "a guess, made by putting other elements into another crystal's structure, and relaxing or resizing it with learned potentials"}, "values": {"band_gap_eV": 3.74, "gap_type": "indirect, but nearly direct", "valence_top_at": "near k = (0, 0.33, 0.67)", "conduction_bottom_at": "zone-boundary point k = (0.5, 0.5, 0)", "least_direct_gap_eV": 3.76, "least_direct_gap_at": "near k = (0, 0.33, 0.67)", "band_gap_with_spin_orbit_eV": null}, "ground_state": {"method": "r²SCAN", "program": "dft", "energy_above_hull_meV_per_atom": 0, "band_gap_eV": 2.23, "band_gap_with_spin_orbit_eV": 1.87, "magnetic_order": "ferromagnetic", "kind_of_order_is_decided_in_this_method": false}, "notes_on_the_results": {"notes": ["At their nearest, the two edges' k-points lie 0.26 Å⁻¹ apart.", "Both edges belong to the majority spin.", "HSE06 with spin–orbit coupling isn't set up here for magnets. The change that the coupling makes in r²SCAN would leave a gap of 3.38 eV, but what it does to this partly filled shell there needn't hold in HSE06.", "The remaining notes are on the crystal's structure and ground state.", "The magnetic order is undecided, since the lowest states are too close to rank with confidence."]}, "run_times": {"this_property": ["HSE06 single point with band energies, 2 runs (19 atoms, 54 k-points, bands at 3 k-points, spin-polarised): 2.8 to 2.9 min each on 16 vCPUs (AMD EPYC).", "PBEsol+U single point, 2 runs (19 atoms, 3×3×3 k-mesh, spin-polarised): 17 to 25 s each on 4 vCPUs (Intel Xeon).", "PBEsol+U search for the lowest filling of the orbitals (19 atoms, 3×3×3 k-mesh, spin-polarised, light settings): 8.3 min on 4 vCPUs (Intel Xeon).", "Together these used 2.1 vCPU-hours."]}}